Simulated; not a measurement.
{"formula": "Hg3Se2Cl2", "space_group": "I2_13", "property": "point defect", "of": {"defect": "N on Se's site"}, "method": {"name": "r²SCAN+rVV10 supercell at one k-point, searched from several starting structures in PBEsol, corrected for its size, and set against HSE06's band edges", "program": "VASP 6.6.1, with our DFT code for the band edges and the permittivity, and pydefect 0.10.1 for the correction", "known_error": "Twenty-four acceptors' levels were 0.26 eV from measured ones on average, and mostly too deep; formation energies were 0.5 eV off for Schottky and Frenkel pairs, nearly all in halides, and a like calculation of neutral oxygen vacancies was 0.8 eV off."}, "notes": ["Charges from +3 to −1 were calculated, in a supercell of 56 atoms whose images lie 12.8 Å apart. There, at one mean-value k-point, away from Γ, VASP relaxed 19 defect structures with PBEsol, and then, with r²SCAN+rVV10, the best at each charge that the defect held. A relaxation stops, often at its first step in the second functional, once it is predicted to gain under 4 meV more in the first or 8 meV in the second, and that gain is counted. One that runs out of steps may have up to 50 meV left. The size correction (after Kumagai and Oba) uses a static permittivity of 14.2.", "Cl₂ and N₂ are taken as no richer than at 1000 K and 1 bar, and all else is at 0 K.", "The remaining notes are on the crystal's structure and ground state.", "The gap in r²SCAN+rVV10 is typically 20 to 30% too narrow, by our tests."], "caution": "Some of these results are doubtful; see the notes after them.", "structure": {"cell": {"a": 9.058}, "sites": [["Hg", "12b", 0.3084, 0, 0.25], ["Se", "8a", 0.2768, 0.2768, 0.2768], ["Cl", "8a", 0.0189, 0.0189, 0.0189]], "relaxed_in": "r²SCAN+rVV10", "starting_structure": "a measured one from the Crystallography Open Database"}, "values": {"host_band_gap_eV": 2.89, "stable_charges": null, "transition_levels": [{"charges": "+3/+2", "above_valence_band_eV": 0.06, "below_conduction_band_eV": 2.82}, {"charges": "+2/+1", "above_valence_band_eV": null, "below_conduction_band_eV": null}, {"charges": "+1/0", "above_valence_band_eV": null, "below_conduction_band_eV": null}, {"charges": "0/-1", "above_valence_band_eV": 1.58, "below_conduction_band_eV": 1.31}], "formation_energy_with_fermi_level_at_valence_band_top_eV": {"+3": 2.1, "+2": 2.16, "+1": null, "0": 4.05, "-1": 5.63}, "formation_energy_with_fermi_level_in_mid_gap_eV": null, "growth_for_these_energies": {"favours_the_defect": "most", "chemical_potentials_from_elements_at_0_K_eV": {"N": -1.03, "Se": -0.58}, "in_equilibrium_with": ["elemental Hg", "N₂ gas at 1000 K and 1 bar", "solid HgCl from the Materials Project"]}, "unpaired_electrons": {"+3": 2, "+2": 1, "+1": 0, "0": 1, "-1": 0}, "capture_of_a_carrier": {"charge_before": -1, "captures": "hole", "zero_phonon_line_eV": 1.58, "relaxation_energy_eV": 0.86, "mean_phonon_energy_meV": 20, "huang_rhys_factor": 42.4, "classical_barrier_to_nonradiative_capture_eV": 0.15, "emission_peak_if_radiative_eV": 0.71, "emission_width_at_300_K_eV": 0.51}}, "ground_state": {"method": "r²SCAN+rVV10", "program": "our DFT code", "energy_above_hull_meV_per_atom": 0, "magnetic_order": "none"}, "notes_on_the_results": {"notes": ["Aligned by the mean electrostatic potential, HSE06's valence-band top lies 0.39 eV below r²SCAN+rVV10's, and its conduction-band bottom 0.28 eV above r²SCAN+rVV10's, whose gap is 2.21 eV with the supercell's settings. These values leave out spin–orbit coupling, which narrows the ground state's gap by 0.02 eV. Unless it is said below, a deep level stays put while those edges move, so its depth changes by that edge's shift.", "At a charge of −1, it has 3 Hg at 2.11 Å, where Se had 3 Hg at 2.54 Å, and lies 0.4 Å off the site. At a charge of 0, with one unpaired electron and 88% of the atoms' spin on one N, it has 3 Hg at 2.11 Å, where Se had 3 Hg at 2.54 Å, and lies 0.9 Å off the site. At a charge of +2, with one unpaired electron and 78% of the atoms' spin on one N, it has 1 Cl at 1.66 Å and 2 Hg at 2.17 Å, where Se had 3 Hg at 2.54 Å (of which 1 Hg is now 4.14 Å away), and lies 0.9 Å off the site, and one Cl atom has moved 3.1 Å towards the defect's site. At a charge of +3, with two unpaired electrons and 53% of the atoms' spin on one N, it has 1 Cl at 1.61 Å and 2 Hg at 2.31 Å, where Se had 3 Hg at 2.54 Å (of which 1 Hg is now 4.16 Å away), and lies 0.8 Å off the site, and one Cl atom has moved 3.0 Å towards the defect's site.", "At a charge of +1 it or the atoms near it can rearrange, but the best such structure that was found misses being stable by 0.10 eV where it comes nearest: it has 1 Cl at 1.75 Å and 3 Hg at 2.24 Å, where Se had 3 Hg at 2.54 Å, and lies 1.9 Å off the site.", "At a charge of −1 the defect can capture a hole from the valence-band top, which frees 1.58 eV. The atoms then move, by 7.4 amu^½ Å in mass-weighted distance, and give 0.86 eV to phonons, so the emission peaks at 0.71 eV. Of that relaxation, 0.19 eV is the correction for the cell's size, mostly for the ions' polarisation beyond it. The motion and its forces are only those within the cell. By the forces that set off that motion, the phonons' mean energy is 20 meV, and so the Huang–Rhys factor is 42. That makes the band 0.31 eV wide at half its height in the cold, and 0.51 eV at 300 K. The two states' parabolas cross 0.15 eV up, which is the classical barrier to capture without light. Any error in HSE06's gap passes into these energies. Stiff modes rule the phonons' mean energy, so the Huang–Rhys factor is a lower bound. The hole is taken from its band's edge, though by this method it first traps itself in this crystal, by perhaps 0.24 eV, which would lower the zero-phonon line by as much. In our tests in GaN, this method's emission peaks were 0.15 to 0.9 eV too low.", "That near the valence-band top, and at so high a charge, (+3/+2) may not lie in the gap at all, given the error of the correction for the cell's size.", "The closed shell at a charge of +1 came out unstable beside a stable open one, from whose structure it wasn't started. So a lower form or spin of it may have been missed, and its energy and levels aren't settled. That charge may be the lowest in mid-gap, so the energy there isn't settled.", "These numbers aren't settled, and are only for information. The charges that came out stable are +3, +2, 0 and −1. With the Fermi level at the valence-band top, the formation energy came out at 3.21 eV at a charge of +1. Counted from the valence-band top, the runs put the level (+2/0) at 0.95 eV. In mid-gap the formation energy came out at 4.05 eV.", "The level (+3/+2) lies inside r²SCAN's own valence band, and would leave the gap if it moved with that edge to HSE06's. By this method, the last hole at a charge of +3 is bound hardly more deeply, if at all, than one that traps itself in the perfect crystal, which gains perhaps 0.24 eV with its self-interaction avoided. So it may belong or pass to the host, and that charge may not be stable. Each charge's spin was chosen at a k-point that splits degenerate levels, and in PBEsol unless another came close there, so a higher one may be the true one. Only the nearest neighbours are listed, so longer bonds may be left out. HSE06 often makes so wide a gap too narrow, by a few tenths of an eV or, in the widest, by over 2 eV, so levels may lie further from one edge or both than is given, and one just inside the true gap may be missed. The edges' error also passes into the formation energies of charged states, and of those with a shallow or localised carrier."]}, "run_times": {"this_property": ["Our DFT code, r²SCAN single point, 2 runs (14 atoms): 10 s (3×3×3 k-mesh) and 23 s (5×5×5 k-mesh) on 4 vCPUs (Intel Xeon).", "Our DFT code, r²SCAN single point with band energies, 2 runs (14 atoms, 3×3×3 k-mesh): 20 s (bands at 9 k-points) and 23 s (bands at 22 k-points) on 4 vCPUs (Intel Xeon).", "Our DFT code, HSE06 single point with band energies (14 atoms, 3×3×3 k-mesh, bands at 1 k-point): 30 s on 16 vCPUs (AMD EPYC).", "Our DFT code, r²SCAN single point with band energies (14 atoms, 4×4×4 k-mesh, bands at 4 k-points): 19 s on 4 vCPUs (Intel Xeon).", "Our DFT code, r²SCAN DFPT Γ-point phonons, permittivity and Born charges with their ground state (14 atoms, 4×4×4 k-mesh, further k-points of its own for the field's response): 45 s on 16 vCPUs (AMD EPYC).", "pydefect, finite-size charge corrections, 22 runs: 2 to 3 s each on 4 vCPUs, summing to 48 s.", "Its runs, timed or not, include those on the perfect crystal, and any on an element, but not those behind its hull of competing phases."]}}